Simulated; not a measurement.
{"conductor": "NiAl (CsCl type)", "grain_boundary": "asymmetric 52.2° boundary (3 -4 0)/(2 -11 10) (Σ75)", "guest": "Al in place of Ni", "series": ["Al in place of Ni at the asymmetric 52.2° boundary (3 -4 0)/(2 -11 10) (Σ75) of NiAl (CsCl type)", "1.63 guests per nm² at the asymmetric 52.2° boundary (3 -4 0)/(2 -11 10) (Σ75) of NiAl (CsCl type)"], "method_of_the_energies": "Plane-wave PAW DFT in our DFT code, at 0 K, without vibrations or spin–orbit coupling. The periodic cell has 306 atoms, and two boundaries about 15 Å apart, which an inversion makes alike. r²SCAN relaxed its atoms (to 0.015 eV/Å, on a coarser mesh, and without the program's test for saddles) and its third vector. The energies are single points on a mesh of 18 k-points in the whole zone, in a single layer along the normal, with a Gaussian smearing of 0.15 eV extrapolated to none, and with the search for lower electronic states on. Those in PBEsol and RPBE are on r²SCAN's structures, scaled evenly to each method's own bulk volume. The plane waves fade out smoothly around 480 eV in r²SCAN, 450 eV in PBEsol and 450 eV in RPBE. The segregation energy is the mean cost of moving a guest to the boundary from the perfect crystal, so a negative one favours the boundary. In the perfect crystal the guest is the same antisite, which needn't be the way in which the crystal takes up that excess. That cell is fixed, and has 144 sites and 84 k-points. Any of the host's formula units that are gained or lost count at the bulk's energy. The clean boundary has the same cutoffs and k-points.", "method_of_the_resistance": "Landauer transmission at zero bias between two semi-infinite perfect crystals, from plane-wave PAW DFT in our DFT code, in r²SCAN, PBEsol and LAK (the meta-GGA of Lebeda, Aschebrock and Kümmel), all on one structure. The junction's potential comes from a slab of 468 atoms, with about 15 Å or more of each crystal, k-points that span 38 Å or more, a Gaussian smearing of 0.1 eV and no search for lower electronic states. Each crystal's potential comes from a bulk run of its own. The plane waves fade out smoothly around 480 eV in r²SCAN, 360 eV in PBEsol and 570 eV in LAK. The conductance per area, G, is averaged over the electrons' energies at 300 K, with the atoms at rest, and is summed over 50 inequivalent k-points in r²SCAN, on a fixed mesh of 12×8. With G₁ and G₂ the perfect crystals' ballistic conductances, the specific resistance is 1/G − (1/G₁ + 1/G₂)/2, a formula that takes the arriving electrons' directions to be randomised. 1 fΩ m² is 10⁻¹⁵ Ω m². The junction is one boundary of the periodic cell, cut midway to the next on each side, and not relaxed again. The program's second, refined self-consistent run was left out.", "structure_found_by": "The clean boundary is the lowest that r²SCAN relaxed after a search on learned potentials. Each of its repeats was given 2 guests. 4 independent searches, and one more from their best, made 12,798 trials on the learned NEP89 and PET-MAD-XS, many with annealing, that varied the guests' places and the host's atoms. The learned PET-MAD ranked the best, and another learned potential annealed the lowest again. r²SCAN relaxed 19 candidates, and this is the lowest that ended soundly, as the relaxation's mesh ranked them. No larger repeat was tried, and the search kept the boundary to a layer about 10 Å thick. The host could rebuild, so the added resistance includes any change of the host's own form, and the segregation energy any gain that the clean boundary's search had missed. A guest here is one more Al atom and one Ni atom fewer, on no fixed site.", "tests": "For three lone O and C atoms at such boundaries in Ru and Cu, finer meshes at the boundary changed the segregation energy by at most 0.025 eV (2.5%). A finer sum over k-points, with 15 Å of each crystal in place of 11, changed the added resistance by at most 3% of itself. Thicker grains weren't tested with a guest. Without one, grains about 1.7 times as thick changed the resistance by 7% in MoSi2, by 4% in Cu and by under 2% in seven other conductors. On 15 ordered grain boundaries in 11 conductors, 25 Å of each crystal in the slab changed the resistance by at most 0.5%. As a second code, SIESTA with TBtrans repeated 21 of our smaller general boundaries and faults in PBEsol, on the same structures and by the same formula. Of those, 9 had guests, and all were drawn at random. Our DFT code's whole resistance differed from SIESTA's by a median 0.9%, and by at most 19%.", "lab_check": "We found no usable measurement of what a known amount of an impurity adds to a boundary's resistance. On elemental metals' clean boundaries this method missed its lab check, as in earlier studies, since real polycrystals resisted up to several times as much. These energies haven't been compared with measurements.", "geometry": {"chosen": "At random, from the boundaries with unlike planes on the two sides that fit a small periodic cell, are turned by over 15° and lie over 10° from a symmetric one, leaving out those near Σ3 to Σ11. It stands for a general boundary, but isn't a draw from a real film's.", "lower grain": {"plane": "(3 -4 0)", "along_x": "[0 0 -1]"}, "upper grain": {"plane": "(2 -11 10)", "along_x": "[-1 -2 -2]"}, "disorientation_deg": 52.2, "that_smallest_equivalent_rotation's_axis_from_the_boundary's_normal_deg": 90, "sigma": 75, "largest_strain_of_either_grain_in_the_plane_percent": 0.0, "r²SCAN_lattice_constants_A": [2.864, 2.864, 2.864]}, "doubts": ["The added resistance includes any change of the host's own form, which wasn't told apart from the guests' effect.", "Some of these results are doubtful; see the notes after them."], "guests_per_nm2": 1.63, "Al_atoms_beyond_the_formula's_per_nm2": 3.3, "segregation_energy_eV": {"r²SCAN": -1.67, "PBEsol": -1.65, "RPBE": -1.53}, "resistance": {"r²SCAN": {"specific_resistance_fOhm_m2": 0.717, "conductance_per_fOhm_m2": 0.5925, "perfect_crystal's_ballistic_conductance_per_fOhm_m2": {"lower grain": 1.03, "upper grain": 1.04}, "percent_of_channels_reflected": {"lower grain": 42.2, "upper grain": 42.8}, "percent_that_must_reflect_for_want_of_a_channel_at_the_same_wavevector_of_this_cell": {"lower grain": 4.0, "upper grain": 4.0}, "change_in_the_resistance_on_every_other_k_point_percent": 0.5}, "PBEsol": {"specific_resistance_fOhm_m2": 0.683, "conductance_per_fOhm_m2": 0.6059, "perfect_crystal's_ballistic_conductance_per_fOhm_m2": {"lower grain": 1.03, "upper grain": 1.04}, "percent_of_channels_reflected": {"lower grain": 41.2, "upper grain": 41.6}, "percent_that_must_reflect_for_want_of_a_channel_at_the_same_wavevector_of_this_cell": {"lower grain": 3.0, "upper grain": 4.0}, "change_in_the_resistance_on_every_other_k_point_percent": 0.6}, "LAK": {"specific_resistance_fOhm_m2": 0.765, "conductance_per_fOhm_m2": 0.5758, "perfect_crystal's_ballistic_conductance_per_fOhm_m2": {"lower grain": 1.02, "upper grain": 1.04}, "percent_of_channels_reflected": {"lower grain": 43.8, "upper grain": 44.4}, "percent_that_must_reflect_for_want_of_a_channel_at_the_same_wavevector_of_this_cell": {"lower grain": 4.0, "upper grain": 5.0}, "change_in_the_resistance_on_every_other_k_point_percent": 0.7}}, "its_range_across_methods_as_percent_of_their_mean": 11.4, "resistivity_that_one_such_boundary_across_a_line_every_10_nm_would_add_uOhm_cm": {"r²SCAN": 7.17, "PBEsol": 6.83, "LAK": 7.65}, "the_clean_boundary": {"r²SCAN_energy_J_m2": 1.31, "specific_resistance_fOhm_m2": {"r²SCAN": 0.72, "PBEsol": 0.686, "LAK": 0.775}}, "added_resistance": {"fOhm_m2": {"r²SCAN": -0.002, "PBEsol": -0.003, "LAK": -0.01}, "as_percent_of_the_clean": {"r²SCAN": -0.3, "PBEsol": -0.4, "LAK": -1.2}, "agreement": "It's within our margin of 1.5% in every method.", "fOhm_m2_on_every_other_k_point": {"r²SCAN": -0.002, "PBEsol": -0.001, "LAK": -0.01}}, "the_boundary": {"about": "In r²SCAN, against the perfect crystal with as many atoms, so that the excess volume and the changes in pairs include the change of composition. An atom is disturbed if its dozen or so nearest neighbours lie, as a root mean square, over 0.25 Å from their places on either side, where one of the wrong element counts as missing. A guest's neighbours reach to 1.25 times its shortest bond to another element, allowing for the atoms' sizes.", "the_guest_in_the_bulk": {"sort": "in an atom's place", "neighbours_A": [["Al", 2.6], ["Al", 2.6], ["Al", 2.6], ["Al", 2.6], ["Al", 2.6], ["Al", 2.6], ["Al", 2.6], ["Al", 2.6], ["Ni", 2.8], ["Ni", 2.8], ["Ni", 2.8], ["Ni", 2.8], ["Ni", 2.8], ["Ni", 2.8]], "Voronoi_volume_A3": 12.7}, "host's_atoms_gained_by_each_repeat": -2, "with_the_guests": {"repeat's_area_A2": 123.0, "excess_volume_A3_per_A2": 0.46, "disturbed_atoms_per_nm2": 48.0, "thickness_of_their_layer_A": 8.0, "change_in_pairs_within_2.67_A_per_nm2": {"Al–Al": 8.1, "Al–Ni": -33.3, "Ni–Ni": 10.6}, "shortest_distances_A": {"Al–Al": {"here": 2.5, "in_the_bulk": 2.86}, "Al–Ni": {"here": 2.27, "in_the_bulk": 2.48}, "Ni–Ni": {"here": 2.44, "in_the_bulk": 2.86}}, "roomiest_hole's_distance_to_its_atoms_A": {"here": 2.11, "in_the_bulk": 1.6}}, "clean": {"repeat's_area_A2": 123.0, "excess_volume_A3_per_A2": 0.28, "disturbed_atoms_per_nm2": 44.7, "thickness_of_their_layer_A": 6.8, "change_in_pairs_within_2.67_A_per_nm2": {"Al–Al": 7.3, "Al–Ni": -33.3, "Ni–Ni": 17.1}, "shortest_distances_A": {"Al–Al": {"here": 2.61, "in_the_bulk": 2.86}, "Al–Ni": {"here": 2.27, "in_the_bulk": 2.48}, "Ni–Ni": {"here": 2.38, "in_the_bulk": 2.86}}, "roomiest_hole's_distance_to_its_atoms_A": {"here": 2.07, "in_the_bulk": 1.6}}}, "structure": {"repeat_in_the_plane_A": [[8.5913, 0.0, 0.0], [-2.8638, 14.3188, 0.0]], "lower_crystal": {"fills_the_heights_below_A": -0.143, "vectors_A": [[-2.8638, 0.0, 0.0], [0.0, -14.3188, 0.0], [0.0, -4.0093, 0.5728]], "atoms_A": [["Ni", 4.296, 12.314, 0.286], ["Al", 2.864, 14.319, 0.0]]}, "atoms_between_A": [["Al", 5.743, -0.007, -0.005], ["Al", 0.0, 0.0, 0.0], ["Al", 2.849, 0.007, 0.005], ["Ni", -1.433, 12.304, 0.167], ["Ni", 4.308, 12.296, 0.17], ["Ni", 1.421, 12.318, 0.2], ["Al", 5.746, 10.301, 0.525], ["Al", 0.005, 10.301, 0.526], ["Al", 2.847, 10.303, 0.533], ["Ni", -1.422, 8.3, 0.883], ["Ni", 4.298, 8.315, 0.889], ["Ni", 1.441, 8.282, 0.894], ["Al", 5.719, 6.303, 1.116], ["Al", 2.885, 6.295, 1.128], ["Al", 0.013, 6.295, 1.143], ["Ni", 1.466, 4.295, 1.452], ["Ni", 7.123, 4.312, 1.472], ["Ni", 4.301, 4.289, 1.512], ["Al", 2.857, 2.3, 1.79], ["Al", 5.723, 2.299, 1.806], ["Al", -0.021, 2.313, 1.817], ["Ni", 4.291, 0.298, 2.006], ["Ni", 7.155, 0.271, 2.033], ["Ni", 1.387, 0.315, 2.046], ["Al", 5.725, 12.578, 2.181], ["Al", 2.857, 12.584, 2.184], ["Al", -0.031, 12.608, 2.194], ["Ni", 4.32, 10.561, 2.513], ["Ni", 1.388, 10.607, 2.52], ["Ni", -1.398, 10.591, 2.558], ["Al", 5.767, 8.608, 2.881], ["Al", 0.031, 8.588, 2.887], ["Al", 2.873, 8.599, 2.898], ["Ni", 7.127, 6.592, 3.098], ["Ni", 4.327, 6.635, 3.124], ["Ni", 1.531, 6.572, 3.129], ["Al", -0.01, 4.59, 3.38], ["Al", 2.948, 4.59, 3.521], ["Al", 5.702, 4.599, 3.523], ["Ni", 4.257, 2.551, 3.821], ["Ni", 1.44, 2.613, 3.842], ["Ni", 7.099, 2.642, 3.881], ["Al", 2.796, 0.607, 4.011], ["Al", 5.728, 0.607, 4.031], ["Al", -0.067, 0.629, 4.079], ["Ni", 4.289, 12.842, 4.128], ["Ni", 1.391, 12.914, 4.137], ["Ni", -1.488, 12.922, 4.158], ["Al", 2.812, 10.874, 4.434], ["Al", 5.798, 10.865, 4.531], ["Al", -0.018, 10.857, 4.61], ["Ni", 4.391, 8.86, 4.919], ["Ni", -1.372, 8.818, 4.968], ["Ni", 1.482, 8.906, 4.978], ["Al", 0.075, 6.871, 5.003], ["Al", 5.778, 6.82, 5.147], ["Al", 2.973, 6.841, 5.236], ["Ni", 1.394, 4.809, 5.254], ["Ni", 7.263, 4.878, 5.397], ["Al", -0.052, 2.941, 5.848], ["Al", 5.582, 2.966, 5.874], ["Ni", 4.202, 0.872, 5.963], ["Al", -0.046, 13.16, 6.056], ["Al", 2.725, 2.856, 6.066], ["Al", 2.793, 13.26, 6.092], ["Ni", 1.299, 0.835, 6.144], ["Al", 5.589, 13.153, 6.15], ["Ni", 7.061, 1.059, 6.159], ["Ni", 4.189, 11.191, 6.229], ["Ni", 1.505, 11.094, 6.536], ["Ni", 3.41, 5.025, 6.842], ["Al", 3.093, 9.173, 6.974], ["Al", 5.859, 9.375, 7.0], ["Ni", -1.169, 6.84, 7.043], ["Ni", 4.639, 7.281, 7.163], ["Al", 0.326, 8.745, 7.186], ["Al", 1.209, 5.971, 7.205], ["Al", 5.749, 5.163, 7.345], ["Al", -0.579, 11.148, 7.843], ["Ni", 5.688, 11.693, 8.096], ["Ni", 1.022, 13.12, 8.121], ["Al", 5.28, 0.828, 8.156], ["Al", 3.245, 11.998, 8.208], ["Al", -1.498, 13.703, 8.247], ["Ni", 4.65, 14.157, 8.25], ["Ni", 6.65, 2.913, 8.252], ["Ni", 2.814, 1.343, 8.258], ["Al", 0.366, 1.945, 8.316], ["Al", 4.14, 3.405, 8.529], ["Ni", 1.758, 4.034, 8.633], ["Al", -0.632, 4.887, 8.79], ["Al", 3.289, 6.181, 8.955], ["Ni", 0.552, 7.0, 9.169], ["Al", 6.749, 7.495, 9.175], ["Ni", 4.489, 8.329, 9.363], ["Al", 2.153, 8.838, 9.473], ["Ni", -0.195, 9.472, 9.629], ["Al", 6.059, 10.128, 9.769], ["Al", 1.286, 11.448, 9.912], ["Ni", -1.07, 12.096, 10.028], ["Ni", 3.7, 10.742, 10.042], ["Ni", 2.748, 13.467, 10.117], ["Al", 5.128, 12.78, 10.154], ["Al", 0.372, 14.165, 10.213], ["Al", 7.029, 1.193, 10.283], ["Ni", 0.828, 0.505, 10.3], ["Ni", 4.64, 1.873, 10.367], ["Al", 2.248, 2.492, 10.467], ["Ni", -0.132, 3.192, 10.472], ["Al", 6.047, 3.904, 10.568], ["Ni", 3.627, 4.514, 10.803], ["Al", 1.262, 5.201, 10.827], ["Ni", -1.119, 5.902, 11.037], ["Al", 5.065, 6.511, 11.094], ["Ni", 2.69, 7.138, 11.171], ["Al", 0.334, 7.863, 11.401], ["Ni", 6.541, 8.466, 11.445], ["Al", 4.161, 9.101, 11.648], ["Ni", 1.795, 9.845, 11.692], ["Al", -0.612, 10.5, 11.807], ["Ni", 5.576, 11.155, 11.951], ["Al", 3.185, 11.908, 12.021], ["Ni", 0.788, 12.554, 12.039], ["Al", -1.588, 13.216, 12.146], ["Ni", 4.6, 13.932, 12.219], ["Al", 5.094, 0.264, 12.272], ["Ni", 2.696, 0.927, 12.363], ["Al", 0.313, 1.606, 12.43], ["Ni", 6.524, 2.286, 12.469], ["Al", 4.147, 2.915, 12.613], ["Ni", 1.76, 3.591, 12.674], ["Al", -0.621, 4.244, 12.779], ["Ni", 5.598, 4.901, 12.874], ["Al", 3.203, 5.566, 13.028], ["Ni", 0.82, 6.215, 13.126], ["Al", 7.038, 6.888, 13.273], ["Ni", 4.681, 7.519, 13.379], ["Al", 2.273, 8.2, 13.461], ["Ni", -0.097, 8.884, 13.58], ["Al", 6.095, 9.526, 13.685], ["Ni", 3.702, 10.226, 13.769], ["Al", 1.305, 10.907, 13.845], ["Ni", -1.103, 11.567, 13.938], ["Al", 5.106, 12.274, 14.044], ["Ni", 2.706, 12.959, 14.137], ["Al", 0.321, 13.611, 14.195], ["Ni", -2.067, 14.3, 14.284], ["Al", 6.997, 0.666, 14.361], ["Ni", 4.593, 1.309, 14.472], ["Al", 2.227, 1.993, 14.543], ["Ni", -0.148, 2.673, 14.618], ["Al", 6.054, 3.312, 14.724], ["Ni", 3.68, 3.972, 14.855], ["Al", 1.296, 4.647, 14.946], ["Ni", 7.504, 5.293, 15.06]], "upper_crystal": {"fills_the_heights_above_A": 15.108, "vectors_A": [[-8.5913, 0.0, 0.0], [2.8638, -14.3188, 0.0], [3.8184, 1.3364, 0.1909]], "atoms_A": [["Ni", -1.087, 5.293, 15.06], ["Al", -3.474, 5.961, 15.156]]}}, "notes_on_the_results": {"doubts": ["Fewer than two of the independent searches ended on a form that r²SCAN puts within 0.03 J/m² of this one, so a lower one may well exist.", "In r²SCAN, PBEsol and LAK: a crystal's potential in the slab strays from its bulk's by over 0.15 eV somewhere, so the slab may be too short."]}, "run_times": ["search for the boundary's low forms, on the learned potentials NEP89, PET-MAD-XS and PET-MAD, 5 runs: 7,935 to 7,994 s each on 32 vCPUs (AMD EPYC, Intel Xeon).", "anneals by molecular dynamics, and relaxations with a learned potential, and not DFT, 3 runs (306 to 314 atoms): 410 to 431 s each on one shared H100.", "r²SCAN relaxation of a form of the boundary, in our DFT code, 19 runs (306 to 314 atoms): 12 to 16 s each on one H100.", "r²SCAN relaxation of the guest in the perfect crystal, in our DFT code (144 atoms): 10 s on one H100.", "r²SCAN single point of the perfect supercell, in our DFT code, 2 runs (144 atoms): 7 to 46 s each on one H200.", "r²SCAN single point of the guest in the perfect crystal, in our DFT code (144 atoms): 77 s on one H200.", "PBEsol relaxation of the bulk, in our DFT code (2 atoms): 6 s on 16 vCPUs (AMD EPYC).", "PBEsol single point of the guest in the perfect crystal, in our DFT code (144 atoms): 50 s on one H200.", "PBEsol single point of the perfect supercell, in our DFT code (144 atoms): 32 s on one H200.", "RPBE relaxation of the bulk, in our DFT code (2 atoms): 6 s on 16 vCPUs (AMD EPYC).", "RPBE single point of the guest in the perfect crystal, in our DFT code (144 atoms): 59 s on one H200.", "RPBE single point of the perfect supercell, in our DFT code (144 atoms): 28 s on one H100.", "r²SCAN single point of the bicrystal with its guests, in our DFT code (306 atoms): 73 s on one H100.", "r²SCAN single points of the grains' perfect crystals, in our DFT code (2 atoms): 12 s on one H200.", "PBEsol single point of the bicrystal with its guests, in our DFT code (306 atoms): 31 s on one H100.", "PBEsol single points of the grains' perfect crystals, in our DFT code (2 atoms): 15 s on one H100.", "RPBE single point of the bicrystal with its guests, in our DFT code (306 atoms): 40 s on one H100.", "RPBE single points of the grains' perfect crystals, in our DFT code (2 atoms): 15 s on one H200.", "r²SCAN single point of the bicrystal, in our DFT code (310 atoms): 66 s on one H200.", "PBEsol single point of the bicrystal, in our DFT code (310 atoms): 28 s on one H200.", "RPBE single point of the bicrystal, in our DFT code (310 atoms): 32 s on one H200.", "r²SCAN transmission in our DFT code (468 atoms): 329 s on one H100.", "PBEsol transmission in our DFT code (468 atoms): 261 s on one H100.", "LAK transmission in our DFT code (468 atoms): 782 s on one H100.", "r²SCAN transmission in our DFT code (470 atoms): 300 s on one H200.", "PBEsol transmission in our DFT code (470 atoms): 233 s on one H200.", "LAK transmission in our DFT code (470 atoms): 361 s on one H200."]}